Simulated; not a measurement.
{"formula": "CuCoTeO6", "space_group": "Pc", "property": "band gap", "method": {"name": "HSE06, without phonons or spin–orbit coupling, but for the values that name the coupling", "program": "dft", "known_error": "In our tests on nine magnetic oxides of copper, HSE06's gap was always wider than the measured one, by 1.4 eV on average."}, "notes": ["Whether the gap is direct is judged in the zone of the magnetic cell, which is twice as large as the crystal's primitive cell and folds its bands.", "If this gap lies between the filled and the empty d levels of Co, HSE06 may overstate it, since in pyrite it sets such levels over 1 eV farther apart than GW does (Zhang and Jiang, 2021, Front. Chem. 9, 747972).", "That is with the moments along c, and is only an estimate, since a magnet's band edges may be other states in the two methods.", "The remaining notes are on the crystal's structure and ground state.", "r²SCAN binds monovalent Cu in oxides too weakly against divalent Cu and the metal, by about 0.1 eV for each Cu atom in our test against measurement. So it makes Cu₂O unstable against CuO and Cu, though the real one is stable.", "r²SCAN+U can choose the wrong magnetic order, or give one to a crystal that really has none."], "caution": "The crystal's structure or ground state is in some doubt; see the notes after the results.", "values": {"band_gap_eV": 2.01, "gap_type": "indirect", "least_direct_gap_eV": 2.17, "band_gap_with_spin_orbit_eV": 2.01, "sizes_of_the_largest_moments_within_atomic_spheres_μB": {"Cu": 1.15, "O": 0.12}}, "structure": {"cell": {"a": 4.482, "b": 4.497, "c": 9.972, "beta": 116.64}, "sites": [["Cu", "2a", 0, 0.2505, 0], ["Co", "2a", 0.3322, 0.2498, 0.3323], ["Te", "2a", 0.6652, 0.2497, 0.6666], ["O", "2a", 0.0248, 0.0517, 0.8301], ["O", "2a", 0.3016, 0.4367, 0.4981], ["O", "2a", 0.3643, 0.0587, 0.1689], ["O", "2a", 0.6264, 0.4419, 0.8304], ["O", "2a", 0.6879, 0.0583, 0.4984], ["O", "2a", 0.97, 0.442, 0.169]], "relaxed_in": "r²SCAN+U (U = 2.3 eV on Co)", "starting_structure": "a calculated one from the Alexandria database"}, "ground_state": {"method": "r²SCAN+U", "program": "dft", "energy_above_hull_meV_per_atom": 11, "band_gap_eV": 0.81, "band_gap_with_spin_orbit_eV": 0.8, "magnetic_order": "antiferromagnetic"}, "notes_on_the_results": {"notes": ["Spin–orbit coupling doesn't change the gap in r²SCAN+U on this structure, and so is taken not to change HSE06's.", "The remaining notes are on the crystal's structure and ground state.", "The crystal's structure is within 0.1 Å of space group P4_2nm.", "The crystal's relaxation began in space group P4_2nm with 18 atoms in the primitive cell, and didn't keep that symmetry.", "A non-collinear magnetic order, of which none was calculated, is likely to be lower.", "Against the structure on which the magnetic orders were first compared, the lowest one's relaxation strains the crystal by up to 1.1% and shifts atoms by up to 0.11 Å."]}, "run_times": {"this_property": ["HSE06 single point with band energies (36 atoms, 24 k-points, bands at 6 k-points, spin-polarised): 5.6 min on 16 vCPUs (AMD EPYC)."]}}